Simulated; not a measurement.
{"formula": "K3Zn2NiF9", "space_group": "P-3m1", "property": "magnetic ground state among collinear orders", "method": {"name": "r²SCAN+U (U = 2.4 eV on Ni)", "program": "dft", "known_error": "On oxides and halides with a U in our tests, it told rightly whether a magnet has a net moment or is an antiferromagnet in 158 of 184, missed measured ordered moments by 0.3 μB on average, and gave an order to 10 of 11 that really have none. Its competing phases and elements may have used any of our builds. Put on one zero, their energies agreed within 0.13 meV per atom in nine of ten, but about one magnetic run in fifty ended in another state."}, "notes": ["The moments are spins alone, and a site's is that within a sphere whose radius is about 0.4 of its atom's shortest bond.", "In our tests on five chlorides and bromides, the gap in r²SCAN with a U was up to 1.5 eV too narrow. We have tested no fluoride, whose gap may be several eV too narrow.", "The nearest spins form triangles, whose three spins can't all be opposed. So a non-collinear order, which this search leaves out, may be lower."], "caution": "Some of these results are doubtful; see the notes after them.", "structure": {"cell": {"a": 5.705, "c": 6.988}, "sites": [["K", "1a", 0, 0, 0], ["K", "2d", "1/3", "2/3", 0.3343], ["Zn", "2d", "1/3", "2/3", 0.8325], ["Ni", "1b", 0, 0, 0.5], ["F", "3e", 0.5, 0, 0], ["F", "6i", 0.166, 0.834, 0.6656]], "relaxed_in": "r²SCAN+U (U = 2.4 eV on Ni)", "starting_structure": "a calculated one from the Alexandria database"}, "values": {"magnetic_order": "antiferromagnetic", "kind_of_order_is_decided_in_this_method": true, "net_moment_μB_per_formula_unit": 0.0, "site_moments_μB": {"Ni": [1.75, -1.75]}, "list_of_orders": [{"order": "the ground state's order (spins opposed in 2/3 of the Ni–Ni pairs at 5.71 Å and all at 6.99 Å)", "energy_meV_per_magnetic_atom": -1.9}, {"order": "spins opposed in 2/3 of the Ni–Ni pairs at 5.71 Å and none at 6.99 Å", "energy_meV_per_magnetic_atom": -1.9}, {"order": "spins opposed in none of the Ni–Ni pairs at 5.71 Å and all at 6.99 Å", "energy_meV_per_magnetic_atom": -0.1}, {"order": "parallel spins", "energy_meV_per_magnetic_atom": 0}]}, "ground_state": {"method": "r²SCAN+U", "program": "dft", "energy_above_hull_meV_per_atom": 2}, "notes_on_the_results": {"notes": ["By their coarse meshes of k-points, the list's energies can be several meV off.", "Spins are opposed in 2/3 of the Ni–Ni pairs at 5.71 Å and in all at 6.99 Å. The spins form alternating (011) layers, 4.0 Å apart.", "This is the lowest state found from five collinear starts. The list's distances and energies, per Ni, are from rougher runs with fewer k-points, on the structure relaxed from parallel spins. With the full k-points, and relaxed only where that promised a gain, this state lies 1.9 meV per Ni below parallel spins. Relaxing this order promised next to no gain, so its structure is the one to which the parallel start relaxed. The list leaves out the state without moments, which lies at +2933."]}}